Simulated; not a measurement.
{"formula": "InAl3P4", "space_group": "P-43m", "property": "a dopant's or impurity's charge states, levels and formation energy", "of": {"defect": "H on P's site"}, "series": ["Guests on P's site in InAl3P4 (P-43m)", "H on P's site in different crystals"], "results": {"r²SCAN": {"method": {"name": "r²SCAN supercell at one k-point, searched from several starting structures in PBEsol, corrected for its size, and set against HSE06's band edges, with the energies of the states that are stable or nearly so from a larger supercell of 96 atoms", "program": "VASP 6.6.1 for the supercells and the alignment of the band edges, and our DFT code for the host's permittivities, gap in HSE06 and competing phases, with our own scripts for the search, the relaxations and the size correction", "known_error": "As it's run here, against 16 measured levels of s and p elements on a site (12 in Si or Ge), this method was 0.09 eV off on average, or 7% of the gap (34% at worst), where guessing mid-gap is 31% off. That passed our mark. It gave no value for 2 more. The tests of the method as it's run here weren't blind: the calculation, and our rules for which values count, were refined after results on those cases had been seen, though nothing was fitted to them. Formation energies were checked only for 8 interstitial 3d metals in Si, and were 0.43 eV (16%) from measured ones on average, and mostly too low.", "formation_energies": "They are VASP's, all lowered by 0.02 eV, which is our DFT code's difference from it on single points at a charge of 0, each with its own elements. That is because VASP's PAW files here are lighter."}, "values": {"host_band_gap_in_HSE06_eV": 2.4, "stable_charges": [2, 0, -1, -2], "transition_levels": [{"charges": "+2/0", "above_valence_band_eV": 0.98, "below_conduction_band_eV": 1.42}, {"charges": "0/-1", "above_valence_band_eV": 2.11, "below_conduction_band_eV": 0.3}, {"charges": "-1/-2", "above_valence_band_eV": 2.35, "below_conduction_band_eV": 0.05}], "formation_energy_with_fermi_level_at_valence_band_top_eV": {"+2": 1.37, "+1": 2.59, "0": 3.32, "-1": 5.43, "-2": 7.79, "-3": 10.93}, "formation_energy_with_fermi_level_in_mid_gap_eV": 3.32, "growth_for_these_energies": {"favours_the_defect": "most", "chemical_potentials_from_elements_at_0_K_eV": {"H": -0.71, "P": -0.76}, "in_equilibrium_with": ["the phases into which the crystal would decompose, in its place", "H₂ gas at 1000 K and 1 bar", "elemental In", "solid InP from the Materials Project"]}, "unpaired_electrons": {"+2": 0, "0": 0, "-1": 1, "-2": 0}}, "bader_charges": {"method": "Bader's partition of r²SCAN's density in our DFT code, on VASP's structures and spins, in units of e. They are usually much smaller than formal charges.", "by_the_cell's_charge": {"+2": {"guest": -0.69, "atom_that_it_replaces": -1.89, "nearest_neighbours": [{"element": "In", "count": 1, "mean_charge": 0.99, "in_the_perfect_crystal": 0.95}, {"element": "Al", "count": 1, "mean_charge": 2.21, "in_the_perfect_crystal": 2.2}]}, "0": {"guest": -0.83, "atom_that_it_replaces": -1.89, "nearest_neighbours": [{"element": "Al", "count": 2, "mean_charge": 2.17, "in_the_perfect_crystal": 2.2}]}, "−1": {"guest": -0.84, "atom_that_it_replaces": -1.89, "nearest_neighbours": [{"element": "Al", "count": 2, "mean_charge": 1.98, "in_the_perfect_crystal": 2.2}]}, "−2": {"guest": -0.77, "atom_that_it_replaces": -1.89, "nearest_neighbours": [{"element": "Al", "count": 1, "mean_charge": 2.2, "in_the_perfect_crystal": 2.2}]}}}, "second_code": {"method": "Our DFT code repeated the stable states in r²SCAN as single points on VASP's structures and spins, with its own PAW files and its own energies of the elements. It then searched each for a lower electronic state, with the spin free and the atoms held. The structures, the band edges, any change in a larger supercell and any hydrogen-like estimate are taken from the first calculation, so those aren't checked.", "levels_above_valence_band": {"(+2/0)": {"VASP_eV": 0.98, "dft_eV": 0.97, "difference_as_percent_of_the_gap": -0.2}, "(0/−1)": {"VASP_eV": 2.11, "dft_eV": 2.11, "difference_as_percent_of_the_gap": 0.0}, "(−1/−2)": {"VASP_eV": 2.35, "dft_eV": 2.35, "difference_as_percent_of_the_gap": -0.3}}, "formation_energy_from_the_elements_in_mid_gap": {"VASP_eV": 3.39, "dft_eV": 3.37, "difference_as_percent": -0.5}, "search_by_charge": {"+2": "It found no state more than 0.05 eV lower.", "0": "It found no state more than 0.05 eV lower.", "−1": "It found no state more than 0.05 eV lower.", "−2": "It found no state more than 0.05 eV lower."}}, "g0w0": {"method": "Our DFT code ran G₀W₀ from r²SCAN, without spin–orbit coupling, on the host's own cell, with a k-mesh of 3×3×3, and on the defect's closed shells, with the supercell's 48 sites and one k-point. A closed shell's quasiparticle gives the level with the atoms held, and our own code corrects that for the cell's size, taking its charge as a point. VASP's energy of the relaxation that follows is added where an electron leaves, and subtracted where one arrives. A level that takes several electrons at once is the mean of its steps. These levels weren't converged in the cell's size or checked against measurements, and a d or f level can depend strongly on the functional from which G₀W₀ starts.", "host's_gap_eV": 2.68, "levels": {"(+2/0)": {"r²SCAN's_level_as_percent_of_HSE06's_gap": 41, "G₀W₀'s_level_above_its_valence_band_eV": 1.08, "as_percent_of_its_gap": 40, "steps": [{"from_charge": 2, "to_charge": 1, "G₀W₀'s_level_with_the_atoms_held_eV": 1.85, "r²SCAN's_relaxation_energy_eV": 0.47, "change_in_a_larger_supercell_eV": 0.03}, {"from_charge": 0, "to_charge": 1, "G₀W₀'s_level_with_the_atoms_held_eV": 0.2, "r²SCAN's_relaxation_energy_eV": 0.54, "change_in_a_larger_supercell_eV": 0.01}]}, "(0/−1)": {"r²SCAN's_level_as_percent_of_HSE06's_gap": 88, "G₀W₀'s_level_above_its_valence_band_eV": 2.35, "as_percent_of_its_gap": 88, "steps": [{"from_charge": 0, "to_charge": -1, "G₀W₀'s_level_with_the_atoms_held_eV": 2.76, "r²SCAN's_relaxation_energy_eV": 0.36, "change_in_a_larger_supercell_eV": -0.05}]}, "(−1/−2)": {"r²SCAN's_level_as_percent_of_HSE06's_gap": 98, "G₀W₀'s_level_above_its_valence_band_eV": 2.46, "as_percent_of_its_gap": 92, "steps": [{"from_charge": -2, "to_charge": -1, "G₀W₀'s_level_with_the_atoms_held_eV": 2.05, "r²SCAN's_relaxation_energy_eV": 0.35, "change_in_a_larger_supercell_eV": 0.07}]}}}}, "HSE06": {"method": {"name": "HSE06 supercell at one k-point, with the atoms relaxed from where r²SCAN left them after a search in PBEsol, and corrected for its size, with r²SCAN's changes of energy in a larger supercell of 96 atoms", "program": "Our DFT code, after the semilocal runs in VASP 6.6.1, with our own scripts for the search, the relaxations and the size correction", "known_error": "As it's run here, against 18 measured levels of s and p elements on a site (13 in Si or Ge), this method was 0.08 eV off on average, or 9% of the gap (36% at worst), and mostly too high, where guessing mid-gap is 32% off. That passed our mark. The tests of the method as it's run here weren't blind: the calculation, and our rules for which values count, were refined after results on those cases had been seen, though nothing was fitted to them."}, "values": {"host_band_gap_eV": 2.4, "stable_charges": [2, 0, -1, -2], "transition_levels": [{"charges": "+2/0", "above_valence_band_eV": 0.98, "below_conduction_band_eV": 1.42}, {"charges": "0/-1", "above_valence_band_eV": 2.12, "below_conduction_band_eV": 0.28}, {"charges": "-1/-2", "above_valence_band_eV": 2.3, "below_conduction_band_eV": 0.11}]}}, "DD-RSH-CAM": {"method": {"name": "DD-RSH-CAM supercell at one k-point, with the atoms relaxed from where r²SCAN left them after a search in PBEsol, and corrected for its size, with r²SCAN's changes of energy in a larger supercell of 96 atoms", "program": "Our DFT code, after the semilocal runs in VASP 6.6.1, with our own scripts for the search, the relaxations and the size correction", "known_error": "As it's run here, against 16 measured levels of s and p elements on a site (13 in Si or Ge), this method was 0.10 eV off on average, or 10% of the gap (42% at worst), and mostly too high, where guessing mid-gap is 31% off. That passed our mark. It gave no value for 2 more. The tests of the method as it's run here weren't blind: the calculation, and our rules for which values count, were refined after results on those cases had been seen, though nothing was fitted to them."}, "values": {"host_band_gap_eV": 2.55, "stable_charges": [2, 0, -1, -2], "transition_levels": [{"charges": "+2/0", "above_valence_band_eV": 1.06, "below_conduction_band_eV": 1.49}, {"charges": "0/-1", "above_valence_band_eV": 2.19, "below_conduction_band_eV": 0.36}, {"charges": "-1/-2", "above_valence_band_eV": 2.37, "below_conduction_band_eV": 0.17}]}}}, "formation_energy_from_the_elements_in_mid_gap": {"about": "The guest comes from its element at 0 K, and any atom that it replaces returns to its own, so no compound limits their chemical potentials. The Fermi level is in the middle of HSE06's gap, and each method has its own lowest charge there. The elements have r²SCAN's structures and magnetic orders in each method, but for weak moments and moves worth under 0.05 eV, and any change that r²SCAN found in a larger supercell is added in each. Unless it's noted otherwise, the r²SCAN and rev-vdW-DF2 values are VASP's, shifted by our DFT code's difference from it on single points in r²SCAN. The HSE06 value comes from the same code and supercells as its levels, with no dispersion forces. The rev-vdW-DF2 value comes from single points in VASP on r²SCAN's structures and spins, at each charge within 0.5 eV of the lowest in r²SCAN. HSE06's and rev-vdW-DF2's formation energies haven't been checked against measurements.", "r²SCAN": {"program": "VASP, shifted towards our DFT code", "charge": 0, "energy_eV": 3.37}, "HSE06": {"program": "our DFT code", "charge": 0, "energy_eV": 3.4, "by_charge_with_fermi_level_at_valence_band_top_eV": {"+2": 1.44, "0": 3.4, "−1": 5.51, "−2": 7.81}}, "rev-vdW-DF2": {"program": "VASP, shifted towards our DFT code", "charge": 0, "energy_eV": 2.89}, "agreement": {"on_the_sign": "they agree", "spread_eV": 0.51, "spread_as_percent_of_the_mean_size": 16}}, "explaining_quantities": {"about": "These are for the first supercell, and the charges that came out stable, except those whose energy is only an estimate. Each functional relaxes from the last one's structure, and stops once it's predicted to gain under 8 meV more (16 in r²SCAN, after its first step), so distances may be a few hundredths of an Å off its own minimum, or still the last one's. One k-point can split bonds that should be equal, by as much as 6% for a soft centre in a narrow gap, and so a splitting of that size doesn't show a real distortion. A guest's move off its site may be false too. Orbitals are Kohn–Sham ones at the supercell's one k-point, which misses the band edges, and count from that functional's own valence-band top with no correction for the cell's charge, so they aren't transition levels. The nearest atoms needn't all be bonded.", "host_band_edges_on_r²SCAN's_structure_with_the_mean_potentials_aligned": {"r²SCAN": {"valence_band_top_eV": 0.0, "conduction_band_bottom_eV": 2.06}, "HSE06": {"valence_band_top_eV": -0.28, "conduction_band_bottom_eV": 2.12}}, "host_static_permittivity_in_r²SCAN_principal_values": [10.2, 10.2, 10.2], "r²SCAN": {"moments_and_shares": "within VASP's atomic spheres", "nearest_atoms_of_the_replaced_atom_Å": {"Al": [2.38, 2.38, 2.38], "In": [2.52]}, "by_charge": {"+2": {"nearest_atoms_Å": {"Al": [1.78], "In": [2.19], "P": [3.3, 3.31]}, "guest_off_its_site_Å": 0.89, "largest_move_of_a_host_atom_Å": 0.56, "the_cell's_moment_μB": 0, "highest_filled_orbital": {"eV": -0.53, "percent_on_the_guest": 0}, "lowest_empty_orbital": {"eV": 1.79, "percent_on_the_guest": 3}}, "0": {"nearest_atoms_Å": {"Al": [1.84, 1.86], "In": [3.01], "P": [3.16]}, "guest_off_its_site_Å": 1.32, "largest_move_of_a_host_atom_Å": 0.68, "the_cell's_moment_μB": 0, "highest_filled_orbital": {"eV": 0.13, "percent_on_the_guest": 3}, "lowest_empty_orbital": {"eV": 2.1, "percent_on_the_guest": 2}}, "-1": {"nearest_atoms_Å": {"Al": [1.72, 1.98], "In": [2.75], "P": [3.06]}, "guest_off_its_site_Å": 1.28, "largest_move_of_a_host_atom_Å": 0.79, "the_cell's_moment_μB": 1, "moment_on_the_guest_μB": -0.01, "highest_filled_orbital": {"eV": 1.42, "percent_on_the_guest": 1}, "lowest_empty_orbital": {"eV": 2.15, "percent_on_the_guest": 1}}, "-2": {"nearest_atoms_Å": {"Al": [1.61, 2.66], "In": [2.26], "P": [3.07]}, "guest_off_its_site_Å": 1.1, "largest_move_of_a_host_atom_Å": 1.2, "the_cell's_moment_μB": 0, "highest_filled_orbital": {"eV": 1.33, "percent_on_the_guest": 0}, "lowest_empty_orbital": {"eV": 2.49, "percent_on_the_guest": 0}}}}, "HSE06": {"moments_and_shares": "Hirshfeld's and Voronoi's, in our DFT code", "nearest_atoms_of_the_replaced_atom_Å": {"Al": [2.38, 2.38, 2.38], "In": [2.52]}, "by_charge": {"+2": {"nearest_atoms_Å": {"Al": [1.77], "In": [2.21], "P": [3.31, 3.31]}, "guest_off_its_site_Å": 0.89, "largest_move_of_a_host_atom_Å": 0.57, "the_cell's_moment_μB": 0, "highest_filled_orbital": {"eV": -0.58, "percent_on_the_guest": 0}, "lowest_empty_orbital": {"eV": 2.23, "percent_on_the_guest": 9}}, "0": {"nearest_atoms_Å": {"Al": [1.83, 1.85], "In": [2.98], "P": [3.16]}, "guest_off_its_site_Å": 1.31, "largest_move_of_a_host_atom_Å": 0.69, "the_cell's_moment_μB": 0, "highest_filled_orbital": {"eV": 0.09, "percent_on_the_guest": 6}, "lowest_empty_orbital": {"eV": 2.45, "percent_on_the_guest": 12}}, "-1": {"nearest_atoms_Å": {"Al": [1.7, 2.02], "In": [2.75], "P": [3.07]}, "guest_off_its_site_Å": 1.27, "largest_move_of_a_host_atom_Å": 0.79, "the_cell's_moment_μB": 1, "moment_on_the_guest_μB": 0.03, "highest_filled_orbital": {"eV": 1.51, "percent_on_the_guest": 8}, "lowest_empty_orbital": {"eV": 2.44, "percent_on_the_guest": 7}}, "-2": {"nearest_atoms_Å": {"Al": [1.57, 2.71], "In": [2.26], "P": [3.05]}, "guest_off_its_site_Å": 1.11, "largest_move_of_a_host_atom_Å": 1.19, "the_cell's_moment_μB": 0, "highest_filled_orbital": {"eV": 1.4, "percent_on_the_guest": 5}, "lowest_empty_orbital": {"eV": 2.87, "percent_on_the_guest": 1}}}}, "DD-RSH-CAM": {"moments_and_shares": "Hirshfeld's and Voronoi's, in our DFT code", "nearest_atoms_of_the_replaced_atom_Å": {"Al": [2.38, 2.38, 2.38], "In": [2.52]}, "by_charge": {"+2": {"nearest_atoms_Å": {"Al": [1.76], "In": [2.2], "P": [3.31, 3.31]}, "guest_off_its_site_Å": 0.89, "largest_move_of_a_host_atom_Å": 0.57, "the_cell's_moment_μB": 0, "highest_filled_orbital": {"eV": -0.58, "percent_on_the_guest": 0}, "lowest_empty_orbital": {"eV": 2.38, "percent_on_the_guest": 9}}, "0": {"nearest_atoms_Å": {"Al": [1.83, 1.84], "In": [2.96], "P": [3.16]}, "guest_off_its_site_Å": 1.31, "largest_move_of_a_host_atom_Å": 0.69, "the_cell's_moment_μB": 0, "highest_filled_orbital": {"eV": 0.11, "percent_on_the_guest": 6}, "lowest_empty_orbital": {"eV": 2.6, "percent_on_the_guest": 12}}, "-1": {"nearest_atoms_Å": {"Al": [1.7, 2.02], "In": [2.72], "P": [3.07]}, "guest_off_its_site_Å": 1.25, "largest_move_of_a_host_atom_Å": 0.79, "the_cell's_moment_μB": 1, "moment_on_the_guest_μB": 0.03, "highest_filled_orbital": {"eV": 1.49, "percent_on_the_guest": 8}, "lowest_empty_orbital": {"eV": 2.59, "percent_on_the_guest": 7}}, "-2": {"nearest_atoms_Å": {"Al": [1.59, 2.75], "In": [2.22], "P": [3.07]}, "guest_off_its_site_Å": 1.08, "largest_move_of_a_host_atom_Å": 1.17, "the_cell's_moment_μB": 0, "highest_filled_orbital": {"eV": 1.43, "percent_on_the_guest": 5}, "lowest_empty_orbital": {"eV": 3.04, "percent_on_the_guest": 1}}}}}, "structure": {"host": {"relaxed_in": "r²SCAN", "relaxed_by": "our DFT code", "cell": {"a": 5.579}, "sites": [["In", "1a", 0, 0, 0], ["Al", "3c", 0, 0.5, 0.5], ["P", "4e", 0.261, 0.261, 0.261]], "starting_structure": "an ordered model of a disordered alloy, made by putting other elements into a structure from the Materials Project or the Crystallography Open Database and relaxing it with the learned potential PET-OMat"}, "defect_in_r²SCAN": {"supercell_vectors_Å": [[-5.579, -5.579, 5.579], [-5.579, 5.579, 5.579], [-5.579, 0.0, -11.159]], "the_16_nearest_atoms_from_the_guest_by_charge_Å": {"+2": [["Al", -0.69, 1.16, 1.16], ["In", -0.65, -1.48, -1.48], ["P", -2.06, -0.12, 2.58], ["P", -2.07, 2.58, -0.11], ["Al", 2.53, 1.54, -1.91], ["Al", 2.55, -1.89, 1.53], ["P", 0.87, 2.46, 2.46], ["P", -2.03, -2.99, -0.06], ["P", -2.04, -0.06, -2.99], ["Al", -3.41, -1.53, 1.22], ["Al", -3.41, 1.26, -1.56], ["P", 0.82, 2.59, -3.03], ["P", 0.87, -3.05, 2.6], ["P", 0.88, -2.91, -2.92], ["In", -0.55, -1.52, 4.03], ["In", -0.61, 4.04, -1.53]], "0": [["Al", 0.26, 1.35, -1.23], ["Al", 0.26, -1.25, 1.36], ["In", -2.78, -0.85, -0.78], ["P", 1.47, 0.11, -2.79], ["P", 1.44, 2.81, 0.16], ["P", 1.43, 0.17, 2.83], ["P", 1.46, -2.82, 0.1], ["Al", -2.93, 1.26, 1.31], ["In", 2.92, -1.42, -1.41], ["Al", 2.9, 1.48, 1.49], ["P", -1.41, -2.55, -2.5], ["P", -1.31, 2.65, -2.57], ["P", -1.31, 2.62, 2.65], ["P", -1.22, -2.64, 2.7], ["Al", -0.03, -1.3, -4.0], ["Al", -0.02, -4.06, -1.28]], "-1": [["Al", 0.27, -1.11, 1.28], ["Al", 0.04, 1.39, -1.41], ["In", -2.51, -0.52, -1.0], ["P", 1.51, -2.67, 0.0], ["P", 1.49, 0.31, 2.73], ["P", 1.38, 2.88, -0.02], ["P", 1.5, 0.3, -2.93], ["Al", -2.82, 1.41, 1.19], ["In", 2.93, -1.23, -1.53], ["Al", 2.89, 1.64, 1.35], ["P", -1.31, -2.4, -2.68], ["P", -1.18, -2.53, 2.62], ["P", -1.27, 2.81, 2.55], ["Al", 0.05, -3.9, -1.42], ["P", -1.25, 2.92, -2.85], ["Al", 0.08, -1.14, -4.17]], "-2": [["Al", 1.12, -0.95, 0.65], ["In", -1.29, 0.16, -1.84], ["Al", -1.97, 1.76, 0.29], ["P", -0.28, -2.4, 1.9], ["P", 2.43, 0.6, 1.87], ["Al", 0.9, 1.74, -2.49], ["P", 2.37, -2.31, -0.86], ["P", -0.38, 3.14, 1.66], ["P", -3.0, -2.09, -0.96], ["In", -1.81, -0.9, 3.27], ["P", -3.3, 0.61, 1.88], ["Al", 0.99, 1.94, 3.22], ["P", 2.27, 3.14, -0.92], ["Al", -1.75, -3.58, 0.4], ["P", -0.4, -2.1, -3.59], ["Al", 3.81, 1.94, 0.46]]}}}, "notes": {"on all the methods": ["Charges from +2 to −4 were calculated, in a supercell of 48 atoms whose images lie 9.7 Å apart. There, at one mean-value k-point, away from Γ, VASP relaxed 105 defect structures with PBEsol, and then, with r²SCAN, the best at each charge that the defect held. A relaxation stops, often at its first step in the second functional, once it is predicted to gain under 4 meV more in the first or 8 meV in the second (16 after its first step), and that gain is counted. One that runs out of steps may have up to 50 meV left. The size correction (after Kumagai and Oba) uses a static permittivity of 10.2. Of the structures in PBEsol, 60 began from random distortions, at charges of +2, +1, 0, −1 and −2. Where PBEsol left other forms near the best there, the lowest few were relaxed in r²SCAN too. Last, ten in PBEsol began from the best structure of a nearby charge. That stage, with its finds carried to nearby charges, lowered the first supercell's own state by 0.13 eV at −2.", "That near the conduction-band bottom, and at so high a charge, (−1/−2) may not lie in the gap at all, given the error of the correction for the cell's size.", "Only the nearest neighbours are listed, so longer bonds may be left out.", "Every value leaves out spin–orbit coupling, which in r²SCAN narrows the host's gap by 0.04 eV (2%).", "The host was relaxed with its symmetry kept. On a coarser k-mesh that both codes took, VASP's gap with the supercell's PAW files differs from our DFT code's in HSE06 by +0.001 eV (+0.1%), and in DD-RSH-CAM by +0.004 eV (+0.1%).", "DD-RSH-CAM's share of exact exchange comes from the electronic permittivity in r²SCAN, and wasn't made self-consistent. Fitted to the screening in the random-phase approximation on r²SCAN's bands, its inverse range is 1.23 Å⁻¹.", "The search can still miss a lower structure. In 91 settled defects of a random sample, twelve further random starting structures at each charge that they held lowered the least energy at some Fermi level by over 0.1 eV in 11, in r²SCAN's first supercell. The median of those falls was 0.4 eV (17% of the gap), and the largest 1.9 eV. Counting unstable charges too, 27 of 424 states fell by over 0.1 eV. This record's values include no such further random structures.", "At a charge of −2, the stage with random starts replaced the search's earlier state, for a gain of under 0.5 eV. That earlier state didn't go on to any larger supercell or hybrid, where it could be the lower. ", "To scale any error here, 0.1 eV is 4.2% of this crystal's gap in HSE06. The tests and other runs of ours that the methods' notes cite mostly used earlier builds of the programs."], "on r²SCAN": ["Aligned by the mean electrostatic potential, HSE06's valence-band top lies 0.28 eV below r²SCAN's, and its conduction-band bottom 0.06 eV above r²SCAN's, whose gap is 2.06 eV with the supercell's settings. Unless it is said below, a deep level stays put while those edges move, so its depth changes by that edge's shift.", "With r²SCAN, VASP also relaxed the states that are stable or nearly so in a larger supercell, of 96 atoms whose images lie 13.7 Å apart, and corrected them likewise. That changed their energies by +0.02 eV at +2, +0.05 eV at +1, +0.06 eV at 0, +0.01 eV at −1 and +0.08 eV at −2. The results include those changes, while the structures and the relaxation that follows a capture are the first cell's. Any other charge takes the change of the nearest one that was repeated. Counting from the valence-band top, the first cell alone gave (+2/0) at 0.96 eV; (0/−1) at 2.15 eV; (−1/−2) at 2.29 eV.", "The level (+2/0) takes more than one electron at once (negative U), and there the charge +1 lies 0.24 eV higher.", "At a charge of +2, it has 1 Al at 1.78 Å and 1 In at 2.19 Å, where P had 3 Al at 2.38 Å and 1 In at 2.52 Å (of which 2 Al are now 3.53 Å away), and lies 0.9 Å off the site. At a charge of 0, it has 2 Al at 1.85 Å, where P had 3 Al at 2.38 Å and 1 In at 2.52 Å (of which 1 In is now 3.01 Å away and 1 Al is now 3.45 Å away), and lies 1.3 Å off the site. At a charge of −1, with one unpaired electron and 39% of the atoms' spin on two Al, it has 2 Al at 1.72 to 1.98 Å, where P had 3 Al at 2.38 Å and 1 In at 2.52 Å (of which 1 In is now 2.75 Å away and 1 Al is now 3.37 Å away), and lies 1.3 Å off the site, and one In atom has moved 0.8 Å towards the defect's site. At a charge of −2, it has 1 Al at 1.61 Å and 1 In at 2.26 Å, where P had 3 Al at 2.38 Å and 1 In at 2.52 Å (of which 2 Al are now 2.66 to 3.17 Å away), and lies 1.1 Å off the site, and one In atom has moved 1.2 Å towards the defect's site.", "These energies put the crystal 12 meV per atom above its competing phases of other formulas, which is within the functional's error, so it is taken as level with them, which narrows the chemical potentials' range or fixes them.", "The atoms then rearrange, by 5.8 amu^½ Å in mass-weighted distance, and give 0.90 eV to phonons, so the emission peaks at 0.32 eV. Of that relaxation, 0.06 eV is the correction for the cell's size, mostly for the ions' polarisation beyond it. The motion and its forces are only those within the cell. An atom moves by 1.5 Å or more, even to the nearest copy of the final structure. Any error in HSE06's gap passes into these energies. So this capture's relaxation probably includes a step from one well to another, which one pair of parabolas doesn't describe, and no phonon energy, Huang–Rhys factor, barrier or width is given. That isn't among the levels above, since the state at a charge of +1 misses being stable by 0.24 eV where it comes nearest. In that state, with one unpaired electron and 37% of the atoms' spin on one In, it has 2 Al at 1.90 Å, where P had 3 Al at 2.38 Å and 1 In at 2.52 Å (of which 1 In is now 3.10 Å away and 1 Al is now 3.55 Å away), and lies 1.1 Å off the site. By these energies so much of what the capture frees goes to phonons that it would hardly give light, so its peak is only for information. In our tests of an earlier version of this method in GaN, emission peaks were 0.15 to 0.9 eV too low, or 4 to 26% of its gap.", "With the Fermi level at the valence-band top, the formation energy is 14.10 eV at a charge of −4. By these runs that charge is never stable, and in a larger cell the defect may not keep it.", "H₂ is taken as no richer than at 1000 K and 1 bar, and all else is at 0 K.", "At a charge of −3, where it isn't stable, the last carriers may be the band's own, which only so small a cell holds near the defect. The size correction reaches 2.0 eV in the first supercell, so the energy at a charge of −3 is less sure. The level (−1/−2) lies inside r²SCAN's own conduction band, and would leave the gap if it moved with that edge to HSE06's. HSE06 often makes so wide a gap too narrow, by a few tenths of an eV or, in the widest, by over 2 eV, so levels may lie further from one edge or both than is given, and one just inside the true gap may be missed. The edges' error also passes into the formation energies of charged states, and of those with a shallow or localised carrier.", "The chemical potentials rest on energies at 0 K in r²SCAN, by our DFT code, of the elements, the host and any competing phases, each relaxed within its symmetry and searched for lower magnetic states in small cells. Those phases were picked from lists of known and predicted crystals by earlier calculations and learned potentials' estimates, so one may have been missed. Unmeasured cells that seem to be only the host with a little of the guest weren't counted."], "on HSE06": ["Our DFT code then relaxed the perfect cell and seven of the defect's structures in HSE06, on the same lattice. The perfect cell's atoms moved by up to 0.01 Å, which gained 0.00 eV, and the defect's structures were given the same moves beforehand. The valence-band top and the gap of 2.40 eV are HSE06's by our DFT code for the crystal's own cell, whose atoms were relaxed likewise, but on a k-mesh and with its symmetry kept. That hardly changed the gap.", "At each structure's end our DFT code searched for a lower electronic state, with the net spin free. The atoms were held in that search, so it can miss a state that is lower only once they have moved. For the states that count it found none more than 0.03 eV lower.", "With r²SCAN, VASP also relaxed the states that are stable or nearly so in a larger supercell, of 96 atoms whose images lie 13.7 Å apart, and corrected them likewise. That changed their energies by +0.02 eV at +2, +0.05 eV at +1, +0.06 eV at 0, +0.01 eV at −1 and +0.08 eV at −2. HSE06 wasn't run in that cell, and its energies at those charges are given the same changes. Any other charge takes the change of the nearest one that was repeated.", "As the Fermi level rises through the gap, the defect's charge goes from +2 to 0, then −1, then −2. (+2/0) lies 0.98 eV above the valence-band top and 1.42 eV below the conduction-band bottom. It takes more than one electron at once (negative U), and there the charge +1 lies 0.30 eV higher. (0/−1) lies 2.12 eV above the valence-band top and 0.28 eV below the conduction-band bottom. (−1/−2) lies 2.30 eV above the valence-band top and 0.11 eV below the conduction-band bottom.", "Counting from the valence-band top, the study from r²SCAN's energies, in the same gap, has (+2/0) at 0.98 eV; (0/−1) at 2.11 eV; (−1/−2) at 2.36 eV.", "At a charge of +2, it has 1 Al at 1.77 Å and 1 In at 2.21 Å, where P had 3 Al at 2.38 Å and 1 In at 2.52 Å (of which 2 Al are now 3.53 Å away), and lies 0.9 Å off the site. At a charge of 0, it has 2 Al at 1.84 Å, where P had 3 Al at 2.38 Å and 1 In at 2.52 Å (of which 1 In is now 2.98 Å away and 1 Al is now 3.41 Å away), and lies 1.3 Å off the site. At a charge of −1, with one unpaired electron and 35% of the atoms' spin on one Al and one In, it has 2 Al at 1.70 to 2.02 Å, where P had 3 Al at 2.38 Å and 1 In at 2.52 Å (of which 1 In is now 2.75 Å away and 1 Al is now 3.34 Å away), and lies 1.3 Å off the site, and one In atom has moved 0.8 Å towards the defect's site. At a charge of −2, it has 1 Al at 1.57 Å and 1 In at 2.26 Å, where P had 3 Al at 2.38 Å and 1 In at 2.52 Å (of which 2 Al are now 2.71 to 3.15 Å away), and lies 1.1 Å off the site, and one In atom has moved 1.2 Å towards the defect's site.", "The defect's own relaxation in HSE06 gained 0.01 eV at +2, 0.01 eV at +1, 0.01 eV at 0, 0.02 eV at −1, 0.01 eV at −2, 0.01 eV at −3 and 0.01 eV at −4.", "The following capture's numbers are only for information, and aren't settled, since one of its two states isn't counted as stable. At a charge of +1 the defect can capture a hole from the valence-band top, which frees 1.28 eV. The atoms then rearrange, by 6.1 amu^½ Å in mass-weighted distance, and give 1.02 eV to phonons, so the emission peaks at 0.26 eV. Of that relaxation, 0.07 eV is the correction for the cell's size, mostly for the ions' polarisation beyond it. The motion and its forces are only those within the cell. An atom moves by 1.5 Å or more, even to the nearest copy of the final structure. Any error in HSE06's gap passes into these energies. So this capture's relaxation probably includes a step from one well to another, which one pair of parabolas doesn't describe, and no phonon energy, Huang–Rhys factor, barrier or width is given. This capture is at the level (+2/+1), 1.28 eV above the valence-band top and 1.13 eV below the conduction-band bottom. That isn't among the levels above, since the state at a charge of +1 misses being stable by 0.30 eV where it comes nearest. In that state, with one unpaired electron and 49% of the atoms' spin on one In and one Al, it has 2 Al at 1.88 Å, where P had 3 Al at 2.38 Å and 1 In at 2.52 Å (of which 1 In is now 3.09 Å away and 1 Al is now 3.53 Å away), and lies 1.1 Å off the site.", "The charge −1 is stable by only 0.09 eV, which is within this method's error, so it may not be stable at all. HSE06 often makes so wide a gap too narrow, by a few tenths of an eV or, in the widest, by over 2 eV, so levels may lie further from one edge or both than is given, and one just inside the true gap may be missed."], "on DD-RSH-CAM": ["Our DFT code then relaxed the perfect cell and seven of the defect's structures in DD-RSH-CAM, on the same lattice. The perfect cell's atoms hardly moved. The valence-band top and the gap of 2.55 eV are DD-RSH-CAM's by our DFT code for the crystal's own cell, whose atoms were relaxed likewise, but on a k-mesh and with its symmetry kept. That hardly changed the gap. DD-RSH-CAM's share of exact exchange falls from 100% at short range to 13% at long range, which is the inverse of the crystal's electronic permittivity, and is half way between at 0.4 Å.", "At each structure's end our DFT code searched for a lower electronic state, with the net spin free. The atoms were held in that search, so it can miss a state that is lower only once they have moved. For the states that count it found none more than 0.03 eV lower.", "With r²SCAN, VASP also relaxed the states that are stable or nearly so in a larger supercell, of 96 atoms whose images lie 13.7 Å apart, and corrected them likewise. That changed their energies by +0.02 eV at +2, +0.05 eV at +1, +0.06 eV at 0, +0.01 eV at −1 and +0.08 eV at −2. DD-RSH-CAM wasn't run in that cell, and its energies at those charges are given the same changes. Any other charge takes the change of the nearest one that was repeated.", "As the Fermi level rises through the gap, the defect's charge goes from +2 to 0, then −1, then −2. (+2/0) lies 1.06 eV above the valence-band top and 1.49 eV below the conduction-band bottom. It takes more than one electron at once (negative U), and there the charge +1 lies 0.29 eV higher. (0/−1) lies 2.19 eV above the valence-band top and 0.36 eV below the conduction-band bottom. (−1/−2) lies 2.37 eV above the valence-band top and 0.17 eV below the conduction-band bottom.", "Counting from the valence-band top, the study from r²SCAN's energies, in HSE06's gap of 2.4 eV, has (+2/0) at 0.98 eV; (0/−1) at 2.11 eV; (−1/−2) at 2.36 eV. That puts (+2/0) 1.42 eV, (0/−1) 0.30 eV and (−1/−2) 0.05 eV below HSE06's conduction-band bottom.", "At a charge of +2, it has 1 Al at 1.76 Å and 1 In at 2.20 Å, where P had 3 Al at 2.38 Å and 1 In at 2.52 Å (of which 2 Al are now 3.53 Å away), and lies 0.9 Å off the site. At a charge of 0, it has 2 Al at 1.84 Å, where P had 3 Al at 2.38 Å and 1 In at 2.52 Å (of which 1 In is now 2.96 Å away and 1 Al is now 3.42 Å away), and lies 1.3 Å off the site. At a charge of −1, with one unpaired electron and 34% of the atoms' spin on one Al and one In, it has 2 Al at 1.70 to 2.02 Å, where P had 3 Al at 2.38 Å and 1 In at 2.52 Å (of which 1 In is now 2.72 Å away and 1 Al is now 3.34 Å away), and lies 1.3 Å off the site, and one In atom has moved 0.8 Å towards the defect's site. At a charge of −2, it has 1 Al at 1.59 Å and 1 In at 2.22 Å, where P had 3 Al at 2.38 Å and 1 In at 2.52 Å (of which 2 Al are now 2.75 to 3.11 Å away), and lies 1.1 Å off the site, and one In atom has moved 1.2 Å towards the defect's site.", "The defect's own relaxation in DD-RSH-CAM gained 0.00 eV at +2, 0.01 eV at +1, 0.01 eV at 0, 0.01 eV at −1, 0.02 eV at −2, 0.01 eV at −3 and 0.01 eV at −4.", "The following capture's numbers are only for information, and aren't settled, since one of its two states isn't counted as stable. At a charge of +1 the defect can capture a hole from the valence-band top, which frees 1.35 eV. The atoms then rearrange, by 6.1 amu^½ Å in mass-weighted distance, and give 1.03 eV to phonons, so the emission peaks at 0.33 eV. Of that relaxation, 0.06 eV is the correction for the cell's size, mostly for the ions' polarisation beyond it. The motion and its forces are only those within the cell. An atom moves by 1.5 Å or more, even to the nearest copy of the final structure. Any error in DD-RSH-CAM's gap passes into these energies. So this capture's relaxation probably includes a step from one well to another, which one pair of parabolas doesn't describe, and no phonon energy, Huang–Rhys factor, barrier or width is given. This capture is at the level (+2/+1), 1.35 eV above the valence-band top and 1.19 eV below the conduction-band bottom. That isn't among the levels above, since the state at a charge of +1 misses being stable by 0.29 eV where it comes nearest. In that state, with one unpaired electron and 49% of the atoms' spin on one In and one Al, it has 2 Al at 1.87 Å, where P had 3 Al at 2.38 Å and 1 In at 2.52 Å (of which 1 In is now 3.06 Å away and 1 Al is now 3.53 Å away), and lies 1.1 Å off the site.", "The charge −1 is stable by only 0.09 eV, which is within this method's error, so it may not be stable at all."]}, "run_times": ["HSE06 single point, with a search for lower states, in our DFT code, 2 runs (48 atoms): 60 to 159 s each on 8 vCPUs (AMD EPYC).", "HSE06 relaxation, with a search for lower states, in our DFT code, 8 runs (48 atoms): 124 to 491 s each on 8 vCPUs (AMD EPYC, Intel Xeon).", "HSE06 band edges of the host in our DFT code, 2 runs (8 atoms): 9 to 17 s each on 16 vCPUs (AMD EPYC).", "HSE06 relaxation of the host's own cell in our DFT code (8 atoms): 13 s on 8 vCPUs (AMD EPYC).", "DD-RSH-CAM single point, with a search for lower states, in our DFT code, 2 runs (48 atoms): 59 to 463 s each on 8 vCPUs (AMD EPYC, Intel Xeon).", "DD-RSH-CAM relaxation, with a search for lower states, in our DFT code, 8 runs (48 atoms): 145 to 729 s each on 8 vCPUs (AMD EPYC, Intel Xeon).", "DD-RSH-CAM band edges of the host in our DFT code, 2 runs (8 atoms): 11 to 16 s each on 16 vCPUs (AMD EPYC).", "DD-RSH-CAM relaxation of the host's own cell in our DFT code (8 atoms): 36 s on 8 vCPUs (Intel Xeon).", "HSE06 single point of a reference in our DFT code, 2 runs (2 to 4 atoms): 5 to 54 s each on 8 vCPUs (AMD EPYC, Intel Xeon).", "r²SCAN single point, with a search for lower states, in our DFT code, 5 runs (48 atoms): 25 to 57 s each on 8 vCPUs (AMD EPYC, Intel Xeon).", "r²SCAN single point of a reference in our DFT code, 2 runs (2 to 4 atoms): 4 s each on 8 vCPUs (AMD EPYC).", "G₀W₀ of the host in our DFT code (8 atoms): 9 s on 16 vCPUs (AMD EPYC).", "G₀W₀ of a doped supercell in our DFT code, 3 runs (48 atoms): 39 to 44 s each on 16 vCPUs (AMD EPYC, Intel Xeon)."]}